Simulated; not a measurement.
{"formula": "Al3BC", "space_group": "P6_3/mmc", "property": "effective masses", "method": {"name": "r²SCAN without spin–orbit coupling or phonons, as the bare bands' conductivity masses, averaged over each edge's carriers at 300 K", "program": "The DFT code and BoltzTraP2 26.3.1", "known_error": "In our tests against HSE06 with spin–orbit coupling, r²SCAN's mean masses were 8% off for the electrons of 12 semiconductors and 13% off for the holes of nine, which were mostly too light."}, "notes": ["A carrier's mass is the harmonic mean over directions.", "The distance to the next band is the least at one k-point, among the states within 0.1 eV of the edge."], "caution": "The crystal's structure or ground state is in some doubt; see the notes after the results.", "structure": {"cell": {"a": 3.486, "c": 11.474}, "sites": [["Al", "2b", 0, 0, 0.25], ["Al", "4f", "1/3", "2/3", 0.0757], ["B", "2a", 0, 0, 0], ["C", "2c", "1/3", "2/3", 0.25]], "relaxed_in": "r²SCAN", "starting_structure": "a calculated one from the Materials Project"}, "values": {"electron_mass_mₑ": 0.27, "electron_masses_by_direction_mₑ": {"in the ab plane": 0.23, "along c": 0.46}, "electron_density_of_states_mass_mₑ": 0.67, "effective_density_of_conduction_states_at_300_K_per_cm3": 1.4e+19, "conduction_bottom_at": "M", "distance_to_the_next_conduction_band_eV": 0.28, "hole_mass_mₑ": 0.57, "hole_masses_by_direction_mₑ": {"in the ab plane": 0.4, "along c": 3.8}, "hole_density_of_states_mass_mₑ": 1.3, "effective_density_of_valence_states_at_300_K_per_cm3": 3.8e+19, "valence_top_at": "Γ", "distance_to_the_next_valence_band_eV": 0.0}, "ground_state": {"method": "r²SCAN", "program": "dft", "energy_above_hull_meV_per_atom": 8, "magnetic_order": "none"}, "notes_on_the_results": {"notes": ["Two bands meet at the valence top.", "The remaining notes are on the crystal's structure and ground state.", "The crystal lies 8 meV per atom above another structure of this formula, one from our own calculations in space group Pnma.", "At its size, the gap in r²SCAN is typically 20 to 40% too narrow, by our tests, and can be under half the real one."]}, "run_times": {"this_property": ["r²SCAN single point with band energies, 3 runs (10 atoms, 243 k-points): from 7 s (bands at 57 k-points) to 9 s (bands at 171 k-points) on 4 vCPUs (AMD EPYC), summing to 23 s.", "r²SCAN single point with band energies, 3 runs (10 atoms, 243 k-points): from 5 s to 6 s (both of those: bands at 320 k-points) on 16 vCPUs (AMD EPYC), summing to 17 s.", "BoltzTraP2, band interpolation and Boltzmann transport (10 atoms, 6 bands, 493 irreducible k-points): 37 s on 4 vCPUs (Intel Xeon).", "Together these used 8.5 vCPU-minutes."]}}